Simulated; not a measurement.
{"formula": "GaNb4S8", "space_group": "F-43m", "property": "dilute substitutional solute", "of": {"solute": "Sb"}, "method": {"name": "r²SCAN supercell, relaxed in a fixed cell and corrected for its strain", "program": "dft", "known_error": "In pure non-magnetic metals, plain r²SCAN missed 22 measured heats of solution by 0.13 eV on average and up to 0.5, 32 changes of volume by 0.6 Å³ and up to 3.8, with transition metals' the worst, and 18 bindings with a vacancy by 0.07 eV and up to 0.2, and all three heats at saturation were 0.3 to 0.7 eV too high; no compound was checked."}, "notes": ["One atom of Sb took the place of one of Nb or Ga or S in a supercell of 52 atoms that repeats every 10.0 Å, and the atoms were relaxed in the fixed cell. Each of four unlike sites was calculated.", "An element's sites are numbered in the order in which the structure lists them."], "caution": "Some of these results are doubtful; see the notes after them.", "values": {"heat_of_solution_from_its_element_eV": null, "heat_of_solution_at_saturation_eV": null, "change_of_volume_Å3_per_solute_atom": null}, "structure": {"cell": {"a": 10.033}, "sites": [["Ga", "4a", 0, 0, 0], ["Nb", "16e", 0.3949, 0.3949, 0.3949], ["S", "16e", 0.1324, 0.1324, 0.1324], ["S", "16e", 0.6318, 0.6318, 0.6318]], "relaxed_in": "r²SCAN", "starting_structure": "a measured one from the Crystallography Open Database"}, "ground_state": {"method": "r²SCAN", "program": "dft", "energy_above_hull_meV_per_atom": 22, "magnetic_order": "none"}, "notes_on_the_results": {"notes": ["With the Sb on Ga, a check fails. It changes the moments of atoms over 5.4 Å away by up to 0.3 μB, so the supercell has left the crystal's magnetic state. So the numbers below are only as calculated, and none counts as a value.", "Its heat of solution on Nb is 0.92 eV, counted from rhombohedral Sb (space group R-3m). By these energies the host lies above a mixture of other phases, and so can't grow in equilibrium. The conditions that those would set stand in for its growth, with a chemical potential, counted from the element at 0 K, of −2.09 eV for Nb. The heat would be 1.67 eV on Ga, 1.76 eV on S2 and 1.97 eV on S1. None of the compounds of Sb that were calculated would form first in that growth, so the heat at saturation is the same. The higher the heat at saturation, the less dissolves. The host lies 22 meV per atom above its competing phases of other formulas, and is taken as level with them for the chemical potentials, which is a convention: setting them by the host and some of those phases could move a heat by many times that much.", "With the Sb on Nb, relaxing moves the nearest atoms: 6 S by between 0.08 Å inwards and 0.28 Å outwards. The Sb ends 0.46 Å off the site, and as nearest neighbours has 6 S at 2.58 to 2.63 Å. By the cell's stress and the host's bulk modulus, each atom of Sb would swell the crystal by 12.6 Å³, or 65% of a mean atom's volume. For the fixed cell's strain, 0.04 eV has been taken off its energy there. For a large misfit, larger cells changed the heats by up to 0.2 eV in our three tests, and may change them by more. The solute is set against the supercell relaxed without it, which lies 0.11 eV under the undistorted crystal. The Sb itself has next to no moment. The cell has a net moment of 1.82 μB. The host's largest moments, up to 0.23 μB, are on 2 Nb at 3.0 Å and 2 Nb at 6.2 Å from the solute's site. The heat is that of this magnetic state, though a real metal may screen such moments, and the functional may overstate them.", "On S2 the Sb would change the volume by +6.0 Å³, and has 3 Nb at 2.75 Å and 3 S at 3.21 Å. On S1 it would change the volume by +12.7 Å³, and has 1 Ga at 2.49 Å and 3 Nb at 2.76 to 2.80 Å.", "No site between the atoms was calculated. Each cell was relaxed again after the Sb had been pushed 0.3 Å off its place, so that no symmetry could hold it. That lowered the cell's energy by 0.09 eV for the lone Sb on Nb, 0.48 eV for the lone Sb on Ga and 0.07 eV for the lone Sb on S1, and the results above are for those forms. A lower form may still have been missed. Zero-point motion and the entropy of vibrations are left out."]}, "run_times": {"this_property": ["Choice of a supercell: 2 s on 16 vCPUs (AMD EPYC).", "r²SCAN single point, 3 runs (13 atoms, 8×8×8 k-mesh): 14 to 16 s each on 4 vCPUs (AMD EPYC), summing to 44 s.", "r²SCAN single point, 20 runs (52 atoms): from 28 s (128 k-points) to 10 min (128 k-points, spin-polarised) on 16 vCPUs, summing to 49 min.", "r²SCAN relaxation in a fixed cell, 20 runs (52 atoms, 3×3×3 k-mesh): from 14 s (4 steps) to 6.4 min (spin-polarised, 12 steps) on 16 vCPUs, summing to 34 min.", "Together these used 22 vCPU-hours.", "Its runs, timed or not, include those on the perfect crystal, but not any shared ones behind its elements' energies and its competing phases."]}}